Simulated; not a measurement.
{"formula": "BiZnF5", "space_group": "C2/c", "property": "band gap", "method": {"name": "HSE06, without phonons or spin–orbit coupling, but for the values that name the coupling", "program": "dft", "known_error": "In our tests on 56 compounds of Tl, Pb or Bi, HSE06 without spin–orbit coupling missed the measured gap by 0.5 eV on average, and was usually too wide."}, "notes": ["The change that spin–orbit coupling makes to the gap is from HSE06 made self-consistent with it.", "In our tests on 16 gaps under 4 eV, HSE06 with the coupling was 0.2 eV narrower than measured on average, and it can be 1 eV narrower in an ionic crystal.", "Coordinates of k are in the reciprocal axes of the conventional cell."], "caution": "The crystal's structure or ground state is in some doubt; see the notes after the results.", "values": {"band_gap_eV": 5.64, "gap_type": "direct", "valence_top_at": "zone-boundary point k = (0.5, 0.5, 0)", "conduction_bottom_at": "zone-boundary point k = (0.5, 0.5, 0)", "least_direct_gap_eV": 5.64, "band_gap_with_spin_orbit_eV": 5.0, "least_direct_gap_with_spin_orbit_eV": 5.0}, "structure": {"cell": {"a": 9.16, "b": 6.74, "c": 7.724, "beta": 114.88}, "sites": [["Bi", "4e", 0, 0.4465, 0.25], ["Zn", "4a", 0, 0, 0], ["F", "4e", 0, 0.0918, 0.25], ["F", "8f", 0.0033, 0.3071, 0.9582], ["F", "8f", 0.2357, 0.0091, 0.6194]], "relaxed_in": "r²SCAN", "starting_structure": "a calculated one from the Alexandria database"}, "ground_state": {"method": "r²SCAN", "program": "dft", "energy_above_hull_meV_per_atom": 61, "band_gap_eV": 4.47, "band_gap_with_spin_orbit_eV": 3.88, "magnetic_order": "none"}, "notes_on_the_results": {"notes": ["The remaining notes are on the crystal's structure and ground state.", "Learned potentials relaxed some other structures of this formula and put them higher, and DFT didn't calculate them, so one may still be lower."]}, "run_times": {"this_property": ["HSE06 single point with band energies, 2 runs (14 atoms): 14 s (18 k-points, bands at 1 k-point) and 15 s (30 k-points, bands at 4 k-points) on 16 vCPUs (AMD EPYC).", "HSE06+SOC single point with band energies (14 atoms, 18 k-points, bands at 1 k-point): 80 s on 16 vCPUs (AMD EPYC).", "Together these used 29 vCPU-minutes."]}}